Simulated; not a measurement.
{"reaction": "Cu(NEtMe) → CuH + MeN=CHMe", "what": "β-Hydride elimination from NEtMe in (ethylmethylamido)copper, in the gas", "ligands": {"NEtMe": "ethylmethylamido"}, "about": "Each species is calculated as one uncharged molecule in vacuum, in its lowest form found, whatever its form in a real solid, liquid or vapour. Molecules are chosen to fill series, and some have never been made.", "series": ["β-Hydride elimination from NEtMe in M(NEtMe), in the gas", "β-Hydride elimination from X in CuX, in the gas"], "method": {"program": "The DFT code, in Gaussian basis sets, with all electrons and scalar relativity (X2C).", "structures": "Shapes, conformers and spins were searched with the learned potential OrbMol-v2. The lowest few of each spin were then relaxed in PBE0-D3(BJ), which also gave the harmonic vibrations. That used x2c-TZVPPall on C and H, and the energies' basis on other atoms.", "energies": "Single points on those structures, each with a search for lower electronic states, in x2c-TZVPPall (quadruple zeta from K on) with added diffuse functions, and with no counterpoise correction. Open shells are unrestricted, and so is a singlet where that lowers it. Each species has the spin that is lowest in ωB97M-V, which is the main method. ωB97M(2) is a double hybrid. Its second-order term can fail badly for a partly filled d shell, above all in the first row.", "CCSD(T)": "On restricted Hartree–Fock orbitals, in x2c-TZVPPall, plus MP2's change on going to x2c-QZVPPall with added diffuse functions. Hf to Hg instead have cc-pwCVTZ-PP and cc-pwCVQZ-PP, with core potentials. The valence is correlated, with any shells just under it, and the rest is frozen. It isn't extrapolated to a complete basis.", "thermal_terms": "An ideal gas at 1 bar, of rigid rotors with PBE0-D3(BJ)'s unscaled harmonic vibrations. The entropy of modes under about 100 cm⁻¹ is damped by Grimme's formula. Only one conformer counts, so entropies and free energies of floppy molecules are rough. All the methods share these terms, and the spin–orbit shift.", "charges_and_bond_orders": "Intrinsic charges and spin populations come from the DFT code's own form of intrinsic atomic orbitals, and bond orders are Wiberg–Mayer indices in similar orbitals.", "spin_orbit_coupling": "Only degenerate radicals' first-order lowering is counted, from their PBE0 orbitals, or for a free atom from the DFT code's built-in PBE atom."}, "check_against_measurements": "This kind of step is unchecked, as the check had no such case. On 16 measured enthalpies of reductive elimination (of H2, CH4, SiH4 or a halogen, mostly from groups 13 and 14), ωB97M-V is off by a mean of 11 kJ/mol (3.7%), and passes the marks that were set beforehand.", "check_of_the_search": "Of 139 random reactions that were searched again, with 2.5 times the effort and other random starts, 0 of 263 species and 2 of 32 saddles came out over 4 kJ/mol lower. The largest fall in a barrier was 41 kJ/mol (13%). The reaction enthalpies moved by a mean of 0.1 kJ/mol (0.04%). That leaves out 1 whose repeat hadn't ended.", "products_less_reactants": {"enthalpy_at_298_K_kJ_per_mol": {"ωB97M-V": 42.5, "PBE0-D3(BJ)": 55.4, "r²SCAN-D4": 59.3, "ωB97M(2)": 56.6, "CCSD(T)": 59.9}, "agreement": "The 5 values agree on its sign. They span 17 kJ/mol, or 41% of ωB97M-V's.", "its_parts_kJ_per_mol": {"ωB97M-V electronic energy": 59.6, "spin–orbit shift": 0.0, "PBE0-D3(BJ) zero-point energy": -21.4, "heating to 298 K": 4.4}, "PBE0-D3(BJ)_entropy_at_298_K_J_per_mol_K": 140, "ωB97M-V_Gibbs_energy_at_1_bar_kJ_per_mol": {"298 K": 1, "500 K": -28, "700 K": -57}, "D3(BJ)_dispersion's_part_of_PBE0's_value_kJ_per_mol": 9.1}, "barrier": {"path": "One step, in the reactant's spin, in which a hydrogen moves from the ligand's β carbon to the centre, through a four-membered ring. No other mechanism was searched, and one may be faster.", "search": "It's the lowest found in 16 tries with the learned potential OrbMol-v2, refined in PBE0-D3(BJ). Only the potential's own saddle, which lies close by, was followed downhill to both sides.", "check_against_measurements": "This reaction counts as unchecked, as the check had too few cases like it. A check on 9 measured activation energies (of β-hydride elimination from alkyls of B, Al and Ga, and of the decay of SiH4, Si2H6 and GeH4) missed its marks, as only 5 gave a saddle in PBE0. With ωB97M-V added for such saddles, 9 of the same cases give one, and ωB97M-V is off by a mean of 10 kJ/mol (6.3%), and most on Si2H6, whose saddle lies under its products. Its changes between like molecules are 83% off, and too few are clear for a verdict.", "from_the_separate_reactants_to_the_saddle_without_tunnelling": {"enthalpy_at_298_K_kJ_per_mol": {"ωB97M-V": 130.5, "PBE0-D3(BJ)": 135.2, "r²SCAN-D4": 134.3, "ωB97M(2)": 134.0, "CCSD(T)": 126.8}, "agreement": "The 5 values agree on its sign. They span 8 kJ/mol, or 6% of ωB97M-V's.", "its_parts_kJ_per_mol": {"ωB97M-V electronic energy": 147.1, "spin–orbit shift": 0.0, "PBE0-D3(BJ) zero-point energy": -16.4, "heating to 298 K": -0.3}, "PBE0-D3(BJ)_entropy_at_298_K_J_per_mol_K": -3, "ωB97M-V_Gibbs_energy_at_1_bar_kJ_per_mol": {"298 K": 131, "500 K": 132, "700 K": 132}, "D3(BJ)_dispersion's_part_of_PBE0's_value_kJ_per_mol": -0.3}, "saddle_in_PBE0-D3(BJ)": {"imaginary_wavenumber_cm⁻¹": 987, "breaking": [{"bond": "C–H", "length_Å": 1.488, "order": 0.53}, {"bond": "Cu–N", "length_Å": 1.963, "order": 0.3}], "forming": [{"bond": "Cu–H", "length_Å": 1.638, "order": 0.19}], "moving_hydrogen's_intrinsic_charge_e": -0.25, "centre's_intrinsic_charge_e": 0.78, "atoms_Å": "Cu 0.000 0.000 0.000; C -2.702 -0.353 1.124; C -2.041 0.251 -0.089; N -1.344 1.426 0.118; C -1.329 2.310 -1.026; H -2.025 -0.349 1.979; H -3.564 0.266 1.385; H -3.036 -1.374 0.935; H -2.684 0.212 -0.978; H -1.243 -0.925 -0.531; H -0.773 3.215 -0.779; H -2.345 2.617 -1.314; H -0.861 1.879 -1.931"}}, "rates": {"method": "Transition-state theory for this one path, with no tunnelling or recrossing. It's capped where the step or its reverse would outrun the collisions of hard spheres 5 Å across. It's the forward rate alone, in the high-pressure limit, so a small molecule at a reactor's pressure can be far slower, and a surface far faster. The rates aren't checked against measurements, and an error of 10 kJ/mol changes one 8-fold at 300 °C. The methods share their entropies, whose error can be tenfold too, and isn't in the spread.", "200 °C": {"log10_of_the_rate_per_s": {"ωB97M-V": -1.5, "PBE0-D3(BJ)": -2.1, "r²SCAN-D4": -2.0, "ωB97M(2)": -1.9, "CCSD(T)": -1.1}, "spread_across_methods_in_powers_of_ten": 0.9, "in_ωB97M-V": {"set_by": "the saddle", "ΔH_kJ_per_mol": 130, "log10_of_the_prefactor_of_exp(−ΔH/RT)_per_s": 12.9}}, "300 °C": {"log10_of_the_rate_per_s": {"ωB97M-V": 1.1, "PBE0-D3(BJ)": 0.6, "r²SCAN-D4": 0.7, "ωB97M(2)": 0.7, "CCSD(T)": 1.4}, "spread_across_methods_in_powers_of_ten": 0.8, "in_ωB97M-V": {"set_by": "the saddle", "ΔH_kJ_per_mol": 130, "log10_of_the_prefactor_of_exp(−ΔH/RT)_per_s": 12.9}}, "400 °C": {"log10_of_the_rate_per_s": {"ωB97M-V": 2.9, "PBE0-D3(BJ)": 2.5, "r²SCAN-D4": 2.6, "ωB97M(2)": 2.6, "CCSD(T)": 3.2}, "spread_across_methods_in_powers_of_ten": 0.7, "in_ωB97M-V": {"set_by": "the saddle", "ΔH_kJ_per_mol": 130, "log10_of_the_prefactor_of_exp(−ΔH/RT)_per_s": 13.0}}}, "species": [{"species": "Cu(NEtMe)", "name": "(ethylmethylamido)copper", "formula": "C3H8CuN", "spin": "singlet", "spins_tried": ["singlet", "triplet"], "starts_relaxed": {"by the learned potential": 30, "by DFT, until clearly higher": 3}, "in_PBE0-D3(BJ)": {"bonds_to_the_centre": [{"ligand": "NEtMe", "count": 1, "distances_Å": {"Cu–N": 1.815}, "bond_order": 0.77, "relaxed_force_constant_N_per_m": 243, "ligand's_intrinsic_charge_e": -0.46}], "centre's_charge_e": {"intrinsic": 0.46, "Bader": 0.42}, "dipole_moment_D": 2.21, "highest_filled_level_eV": -5.17, "orbital_gap_eV": 3.01, "zero_point_energy_kJ_per_mol": 286.0, "entropy_at_298_K_J_per_mol_K": 350, "strongest_harmonic_infrared_bands_[cm⁻¹,km/mol]": [[2917, 115], [2937, 126], [2952, 81], [2981, 60], [3098, 64]], "atoms_Å": "Cu 0.000 0.000 0.000; C -2.556 -1.690 -0.169; C -2.220 -0.892 -1.410; N -1.397 0.257 -1.131; C -1.125 1.008 -2.333; H -1.653 -2.131 0.269; H -3.019 -1.049 0.584; H -3.244 -2.506 -0.400; H -3.160 -0.525 -1.856; H -1.777 -1.561 -2.170; H -0.521 1.890 -2.114; H -2.074 1.362 -2.766; H -0.614 0.434 -3.124"}}, {"species": "CuH", "name": "copper monohydride", "formula": "HCu", "spin": "singlet", "spins_tried": ["singlet", "triplet"], "starts_relaxed": {"by the learned potential": 14, "by DFT, until clearly higher": 2}, "in_PBE0-D3(BJ)": {"bonds_to_the_centre": [{"ligand": "H", "count": 1, "distances_Å": {"Cu–H": 1.461}, "bond_order": 0.94, "relaxed_force_constant_N_per_m": 223, "ligand's_intrinsic_charge_e": -0.25}], "centre's_charge_e": {"intrinsic": 0.25, "Bader": 0.21}, "dipole_moment_D": 2.61, "highest_filled_level_eV": -6.66, "orbital_gap_eV": 4.7, "zero_point_energy_kJ_per_mol": 11.7, "entropy_at_298_K_J_per_mol_K": 196, "strongest_harmonic_infrared_bands_[cm⁻¹,km/mol]": [[1954, 57]], "atoms_Å": "Cu 0.000 0.000 0.000; H -1.442 0.007 -0.235"}}, {"species": "MeN=CHMe", "name": "N-methylethanimine", "formula": "C3H7N", "smiles": "CC=NC", "spin": "singlet"}], "run_times": ["search over shapes, conformers and spins, with the learned potential OrbMol-v2, 3 runs (2 to 13 atoms): 13 to 33 s each on 4 vCPUs (AMD EPYC).", "PBE0-D3(BJ) relaxations and vibrations, in the DFT code, 3 runs (2 to 13 atoms): 15 to 278 s each on 4 vCPUs (AMD EPYC).", "single points in four functionals, with PBE0's charges and bond orders, in the DFT code, 4 runs (2 to 13 atoms): 34 to 525 s each on 4 vCPUs (AMD EPYC).", "CCSD(T) in a triple-zeta basis, and MP2 in a quadruple-zeta one, in the DFT code, 2 runs (13 atoms): 89 to 106 s each on 16 vCPUs (AMD EPYC).", "CCSD(T) in a triple-zeta basis, and MP2 in a quadruple-zeta one, in the DFT code (2 atoms): 7 s on 4 vCPUs (AMD EPYC).", "CCSD(T) in a triple-zeta basis, and MP2 in a quadruple-zeta one, in the DFT code (11 atoms): 12 s on 8 vCPUs (AMD EPYC).", "search for the saddle point, with the learned potential OrbMol-v2 (13 atoms): 131 s on 4 vCPUs (AMD EPYC).", "PBE0-D3(BJ) saddle search and vibrations, in the DFT code (13 atoms): 156 s on 4 vCPUs (AMD EPYC)."]}